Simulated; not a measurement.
{"formula": "Zr2Ni2In", "space_group": "P4/mbm", "property": "vacancy", "of": {"defect": "In vacancy", "ends_as": "Ni on In's site beside a vacancy of Ni", "charge": 0}, "method": {"name": "r²SCAN supercell, relaxed in a fixed cell", "program": "dft", "known_error": "In 25 pure metals the vacancy's energy was 0.3 eV from the measured one on average and up to 1.1 eV off; no alloy or metallic compound was checked, and of magnetic compounds only two oxides, whose O vacancies were 0.3 and 0.9 eV too high."}, "notes": ["It is in a supercell of 60 atoms that repeats every 10.2 Å.", "In the compound the chemical potential of In is at most its element's, and wherever it is lower, the vacancy costs less by as much."], "values": {"formation_energy_with_its_atom_put_in_its_element_eV": 2.58, "the_same_with_no_atom_moved_eV": 3.26, "element_as": "tetragonal In (space group I4/mmm)", "change_of_net_moment_muB": 0.0}, "structure": {"cell": {"a": 7.178, "c": 3.323}, "sites": [["Zr", "4g", 0.1678, 0.6678, 0], ["Ni", "4h", 0.3751, 0.8751, 0.5], ["In", "2b", 0, 0, 0.5]], "relaxed_in": "r²SCAN", "starting_structure": "a calculated one from the Materials Project"}, "ground_state": {"method": "r²SCAN", "program": "dft", "energy_above_hull_meV_per_atom": 0, "magnetic_order": "none"}, "notes_on_the_results": {"notes": ["Relaxing moves the nearest atoms: 4 Ni by between 2.66 Å inwards and 0.02 Å outwards; 8 Zr by 0.09 Å inwards on average; 2 In by under 0.01 Å. One Ni atom moves into the empty site and leaves its own, so the defect is an antisite beside a vacancy of Ni. The distances that shorten by 0.4 Å or more, to under 3.6 Å, are 4 Ni–Zr from 5.35 to 2.94 Å, 1 Ni–Ni from 5.68 to 2.67 Å, 2 Ni–Ni from 4.01 to 2.76 Å and 2 In–Ni from 4.37 to 3.33 Å.", "A learned potential (PET-OMat) gave DFT its first guess. It also pushed the atoms around this vacancy to look for other minima, and the lowest that it reached in that way led DFT to the form that counts. Such a search can miss a still lower one. Also relaxed: the same site from its first guess, 0.61 eV higher (its largest move is Ni's 0.04 Å). That comparison is only on the relaxation's coarser k-points."]}, "run_times": {"this_property": ["The learned potential PET-OMat, relaxations of a supercell with a vacancy (59 atoms, 1 defect position): 30 s on 16 vCPUs (AMD EPYC).", "r²SCAN relaxation in a fixed cell, 3 runs (16 k-points, 4 steps): from 31 s to 62 s (both of those: 59 atoms) on 16 vCPUs (AMD EPYC), summing to 2.5 min.", "r²SCAN single point, 6 runs (59 atoms): from 23 s (16 k-points) to 4.1 min (147 k-points) on 16 vCPUs (AMD EPYC), summing to 9.1 min.", "r²SCAN single point, 2 runs (10 atoms): 9 s (96 k-points) and 24 s (882 k-points) on 4 vCPUs (AMD EPYC).", "Together these used 3.2 vCPU-hours.", "Its runs, timed or not, include those on the perfect crystal, but not any shared ones behind its element's energy."]}}